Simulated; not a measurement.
{"formula": "VFe6Al", "space_group": "P4/mmm", "property": "orbital make-up of the electronic states", "method": {"name": "r²SCAN, with Löwdin's projections of the states", "program": "our DFT code", "known_error": "In our tests on 61 crystals, our DFT code and VASP agreed within 0.05 eV on a centre and 1 point on a share nine times in ten, but another choice of orbitals often changes a share by 10 to 60% of itself, and typically moves a centre by 0.1 eV, or by 0.3 for an early metal's d and 0.7 for a metal's p."}, "notes": ["Our DFT code projects the states on free atoms' orbitals, made orthogonal by Löwdin's method, and our own script averages over energy, so counts and shares are approximate.", "A shell's centre is the mean energy of the middle 80% of its filled states, over all its element's atoms, and its marks are the means around their 10% and 90% points. Its count includes its share of the bonds, so a formally empty shell has one too.", "Energies are from the Fermi level, and states are counted down to −12 eV, or −17 for V 3d and Al 3p. A shell may have gaps between its marks, so its centre is a mean and needn't be a level. Weight in a distant band can pull a mark far out, and the centre too.", "Densities of states are of both spins, and are converged to about 5%, except beside narrow peaks and in dips. Those at the Fermi level are averaged over about 0.1 eV, so beside a steep edge they take in its tail.", "The rest of the states lies in shells that aren't named, such as most elements' outer s, or in no orbital, as between the atoms. Most metals' empty p shells aren't projected on, so their neighbours' counts and shares take in part of that weight.", "The remaining notes are on the crystal's structure and ground state.", "r²SCAN puts the magnetic metals Cr, Fe and Co too low in energy beside many of their compounds, so one that has been made can seem unstable, most of all where that element is among its competing phases.", "r²SCAN can give a metal moments that are too large, or that the real one lacks, and can choose the wrong order."], "values": {"filled_shells": {"V 3d": {"electrons_per_atom": 3.9, "centre_eV": -2.63, "lower_mark_eV": -4.4, "upper_mark_eV": -0.9}, "Fe 3d": {"electrons_per_atom": 6.8, "centre_eV": -2.73, "lower_mark_eV": -4.6, "upper_mark_eV": -1.0}, "Al 3p": {"electrons_per_atom": 2.9, "centre_eV": -3.71, "lower_mark_eV": -6.4, "upper_mark_eV": -1.0}}, "states_at_the_fermi_level_per_eV_per_atom": 0.52, "mean_states_per_eV_per_atom_in_ranges_from_the_fermi_level": {"−1.5 to 0 eV": 0.86, "−0.3 to 0 eV": 0.4, "0 to 0.3 eV": 0.8, "0 to 1.5 eV": 0.77}, "shares_at_the_fermi_level_percent": {"Fe 3d": 72, "V 3d": 9, "Al 3p": 5, "the rest": 14}, "states_at_the_fermi_level_per_eV_per_atom_of_its_element": {"V 3d": 0.37, "Fe 3d": 0.5, "Al 3p": 0.22}}, "structure": {"cell": {"a": 4.115, "c": 5.728}, "sites": [["V", "1a", 0, 0, 0], ["Fe", "1b", 0, 0, 0.5], ["Fe", "1c", 0.5, 0.5, 0], ["Fe", "4i", 0, 0.5, 0.245], ["Al", "1d", 0.5, 0.5, 0.5]], "relaxed_in": "r²SCAN", "starting_structure": "a calculated one from the Open Quantum Materials Database"}, "ground_state": {"method": "r²SCAN", "program": "our DFT code", "energy_above_hull_meV_per_atom": 16, "magnetic_order": "ferrimagnetic"}, "notes_on_the_results": {"notes": ["Within 1.5 eV of the Fermi level the density of states, per eV and atom and averaged over about 0.1 eV, is highest (1.48) at −1.10 eV. Within 1.5 eV of the Fermi level it is lowest (0.34) at −0.30 eV."]}, "run_times": {"this_property": ["Our DFT code, r²SCAN single point with density of states (8 atoms, 486 k-points, 3,072-point k-mesh for the density of states, spin-polarised): 39 s on 16 vCPUs (AMD EPYC)."]}}